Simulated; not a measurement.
{"formula": "Y4InGa12", "space_group": "Im-3m", "property": "electric field gradients and quadrupole couplings", "method": {"name": "r²SCAN", "program": "dft", "known_error": "In our tests on 74 crystals, 83 quadrupole couplings of various elements lay typically 10% from the measured ones, and within 25% four times in five, though small ones can be far off."}, "notes": ["The gradients are for atoms at rest. Vzz is the tensor's principal value of largest size. A coupling is the size of eQVzz/h, for the isotope's tabulated quadrupole moment Q (Stone, IAEA, INDC(NDS)-0833, 2021). A site's number counts its element's sites in the structure's order.", "Spin–orbit coupling is left out, which can move the gradients at and beside In. In our tests it moved some heavy elements' by next to nothing, and Bi's in Bi₂Se₃ by over half."], "caution": "Some of these results are doubtful; see the notes after them.", "structure": {"cell": {"a": 8.746}, "sites": [["Y", "8c", 0.25, 0.25, 0.25], ["In", "2a", 0, 0, 0], ["Ga", "12d", 0.25, 0, 0.5], ["Ga", "12e", 0.321, 0, 0]], "relaxed_in": "r²SCAN", "starting_structure": "a calculated one from the Alexandria database"}, "values": {"sites": {"Y": {"Vzz_1e21_V_per_m2": 5.91, "asymmetry": 0.0}, "In": {"Vzz_1e21_V_per_m2": 0.0}, "Ga1": {"Vzz_1e21_V_per_m2": 4.23, "asymmetry": 0.0, "Vzz_axis": "along ⟨100⟩", "isotope": "69Ga", "quadrupole_coupling_size_MHz": 17.5, "highest_NQR_line_MHz": 8.74}, "Ga2": {"Vzz_1e21_V_per_m2": 3.94, "asymmetry": 0.0, "Vzz_axis": "along ⟨100⟩ (towards a neighbouring In)", "isotope": "69Ga", "quadrupole_coupling_size_MHz": 16.3, "highest_NQR_line_MHz": 8.14}}}, "ground_state": {"method": "r²SCAN", "program": "dft", "energy_above_hull_meV_per_atom": 47, "magnetic_order": "none"}, "notes_on_the_results": {"notes": ["By Löwdin's projections, Ga1's p orbital along the axis of Vzz holds 0.60 electrons, and the two across it 0.74 each on average; Ga2's p orbital along the axis of Vzz holds 0.66 electrons, and the two across it 0.75 each on average. These counts move charge from anions to cations, so they compare only between sites with like neighbours, and to about 0.03 electron. In our tests an imbalance of under 0.2 electron followed the gradient poorly.", "At Y, a coarser mesh of k-points may change the gradient by up to a quarter, or by 0.04 × 10²¹ V/m² where it is small."]}, "run_times": {"this_property": ["r²SCAN single point with electric field gradients (17 atoms, 9×9×9 k-mesh): 9 s on 16 vCPUs (AMD EPYC).", "r²SCAN single point with electric field gradients (17 atoms, 7×7×7 k-mesh): 31 s on 4 vCPUs (Intel Xeon).", "r²SCAN single point (17 atoms, 7×7×7 k-mesh): 23 s on 4 vCPUs (AMD EPYC).", "Together these used 6.0 vCPU-minutes."]}}